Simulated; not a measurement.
{"formula": "HgGe2I4", "space_group": "R-3m", "property": "effective masses", "method": {"name": "r²SCAN+rVV10 without spin–orbit coupling or phonons, as the bare bands' conductivity masses, averaged over each edge's carriers at 300 K", "program": "The DFT code and BoltzTraP2 26.3.1", "known_error": "In our tests against HSE06 with spin–orbit coupling, r²SCAN's mean masses were 8% off for the electrons of 12 semiconductors and 13% off for the holes of nine, which were mostly too light."}, "notes": ["A carrier's mass is the harmonic mean over directions.", "The distance to the next band is the least at one k-point, among the states within 0.1 eV of the edge.", "Spin–orbit coupling on its heavy atoms can change the masses markedly.", "Coordinates of k are in the reciprocal axes of the conventional cell.", "The remaining notes are on the crystal's structure and ground state.", "The gap of a halide in r²SCAN+rVV10 is typically 25 to 35% too narrow, by our tests.", "With spin–orbit coupling a gap in r²SCAN+rVV10 is usually too narrow, so it needn't be nearer the real one than the gap without."], "values": {"electron_mass_mₑ": 0.33, "electron_masses_by_direction_mₑ": {"in the ab plane": 0.25, "along c": 1.1}, "electron_density_of_states_mass_mₑ": 0.38, "effective_density_of_conduction_states_at_300_K_per_cm3": 5.8e+18, "conduction_bottom_at": "zone-boundary point k = (0, 0, 1.5)", "distance_to_the_next_conduction_band_eV": 0.05, "hole_mass_mₑ": 1.2, "hole_masses_by_direction_mₑ": {"in the ab plane": 1.7, "along c": 0.81}, "hole_density_of_states_mass_mₑ": 2.3, "effective_density_of_valence_states_at_300_K_per_cm3": 8.9e+19, "valence_top_at": "zone-boundary point k = (0, 0, 1.5)", "distance_to_the_next_valence_band_eV": 0.18}, "structure": {"cell": {"a": 4.196, "c": 49.225}, "sites": [["Hg", "3a", 0, 0, 0], ["Ge", "6c", 0, 0, 0.4297], ["I", "6c", 0, 0, 0.1321], ["I", "6c", 0, 0, 0.2728]], "relaxed_in": "r²SCAN+rVV10", "starting_structure": "a calculated one from the Alexandria database"}, "ground_state": {"method": "r²SCAN+rVV10", "program": "dft", "energy_above_hull_meV_per_atom": 65, "magnetic_order": "none"}, "run_times": {"this_property": ["r²SCAN+rVV10 single point with band energies, 2 runs (7 atoms, 49 k-points): 12 s (bands at 1 k-point) and 21 s (bands at 28 k-points) on 4 vCPUs (Intel Xeon).", "r²SCAN+rVV10 single point with band energies, 5 runs (7 atoms, 49 k-points): from 7 s (bands at 240 k-points) to 12 s (bands at 149 k-points) on 16 vCPUs (AMD EPYC), summing to 45 s.", "BoltzTraP2, band interpolation and Boltzmann transport (7 atoms, 6 bands, 591 irreducible k-points): 19 s on 4 vCPUs (AMD EPYC).", "Together these used 15 vCPU-minutes."]}}